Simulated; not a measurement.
{"formula": "MgZn4S5", "space_group": "P3m1", "property": "self-trapping of a carrier as a small polaron", "of": {"carrier": "hole"}, "method": {"name": "r²SCAN supercell at one k-point, searched from several distortions in PBEsol, with the carrier's self-interaction avoided by taking its energy from an orbital of the distorted, neutral cell and its forces from a run with a twentieth of it, and corrected for the cell's size", "program": "VASP 6.6.1, with our DFT code for the permittivities, and pydefect 0.10.1 for the correction", "known_error": "In 34 cases in oxides and halides, of which only three were free holes, it agreed with measurement on whether a carrier traps itself."}, "notes": ["Only a few of the crystal's bonds and sites were distorted, so a trap elsewhere isn't ruled out.", "The remaining notes are on the crystal's structure and ground state.", "The gap in r²SCAN is typically 20 to 30% too narrow, by our tests."], "values": {"trapping_energy_eV": 0.0}, "structure": {"cell": {"a": 3.844, "c": 31.549}, "sites": [["Mg", "1a", 0, 0, 0], ["Mg", "1a", 0, 0, 0.2048], ["Zn", "1a", 0, 0, 0.4055], ["Zn", "1a", 0, 0, 0.6023], ["Zn", "1a", 0, 0, 0.7991], ["Zn", "1b", "1/3", "2/3", 0.1022], ["Zn", "1b", "1/3", "2/3", 0.3071], ["Zn", "1b", "1/3", "2/3", 0.5039], ["Zn", "1b", "1/3", "2/3", 0.7007], ["Zn", "1b", "1/3", "2/3", 0.8974], ["S", "1a", 0, 0, 0.1269], ["S", "1a", 0, 0, 0.3313], ["S", "1a", 0, 0, 0.5281], ["S", "1a", 0, 0, 0.725], ["S", "1a", 0, 0, 0.9221], ["S", "1b", "1/3", "2/3", 0.0283], ["S", "1b", "1/3", "2/3", 0.2331], ["S", "1b", "1/3", "2/3", 0.4297], ["S", "1b", "1/3", "2/3", 0.6266], ["S", "1b", "1/3", "2/3", 0.8233]], "relaxed_in": "r²SCAN", "starting_structure": "a calculated one from the Alexandria database"}, "ground_state": {"method": "r²SCAN", "program": "our DFT code", "energy_above_hull_meV_per_atom": 18, "magnetic_order": "none"}, "notes_on_the_results": {"notes": ["The supercell has 180 atoms, and its images lie 11.5 Å apart. In that cell, at one mean-value k-point, away from Γ, VASP relaxed six starting distortions with PBEsol, in which none bound the hole, and then the likeliest that hadn't stayed localised with r²SCAN. In r²SCAN, at that k-point, the undistorted cell's highest filled orbital is 76% on S and 24% on Zn, counting only what lies within spheres about the atoms.", "No self-trapped hole was found. Held on a single S (one with 3 Mg and 1 Zn neighbours), it costs 0.6 eV more than a free one in PBEsol. From the likeliest other starting structure it spread too far to count as localised in both functionals, even when the forces that it exerts on the atoms were artificially increased. So the trapping energy is given as 0. A large polaron, wider than the cell, isn't ruled out.", "A starting distortion around a single atom was calculated for S and Zn, and for no other element. A lower state may have been missed, since the starting structures covered two of the ten sites of S and two of the eight sites of Zn. The valence-band top is mixed with Zn's 3d levels, which r²SCAN puts too high. That favours a free hole, so a hole that would trap itself may have been missed."]}, "run_times": {"this_property": ["Our DFT code, r²SCAN single point (20 atoms, 36 k-points): 17 s on 4 vCPUs (AMD EPYC).", "Our DFT code, r²SCAN DFPT Γ-point phonons, permittivity and Born charges with their ground state (20 atoms, 49 k-points, further k-points of its own for the field's response): 2.1 min on 16 vCPUs (AMD EPYC).", "pydefect, finite-size charge corrections, 4 runs: 6 to 7 s each on 4 vCPUs (AMD EPYC), summing to 26 s."]}}